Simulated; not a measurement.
{"formula": "Mn4InGaC2", "space_group": "P-6m2", "property": "altermagnetism and spin splitting", "method": {"name": "r²SCAN", "program": "dft", "known_error": "Its classing of a given order agreed with a second analysis for all 137 antiferromagnets in our tests, and r²SCAN overstated the largest splitting by 40% in the one metal that we set against photoemission (Yang et al., arXiv:2405.12575)."}, "notes": ["The remaining notes are on the crystal's structure and ground state.", "r²SCAN can give a metal moments that are too large, or that the real one lacks, and can choose the wrong order."], "structure": {"cell": {"a": 2.962, "c": 12.745}, "sites": [["Mn", "2g", 0, 0, 0.3403], ["Mn", "2h", "1/3", "2/3", 0.1799], ["In", "1a", 0, 0, 0], ["Ga", "1d", "1/3", "2/3", 0.5], ["C", "2i", "2/3", "1/3", 0.2586]], "relaxed_in": "r²SCAN", "starting_structure": "a calculated one from the Open Quantum Materials Database"}, "values": {"is_altermagnet": true, "largest_spin_moment_within_a_sphere_μB": 2.46, "wave_type": "g", "mean_splitting_in_the_top_1_eV_of_filled_states_eV": 0.024, "mean_splitting_in_the_bottom_1_eV_of_empty_states_eV": 0.023, "largest_splitting_in_those_filled_states_eV": 0.168, "largest_spin_polarisation_of_a_current_percent": 0, "is_clearly_below_other_sorts_of_order": null, "best_other_order_less_best_altermagnet_meV_per_magnetic_atom": 12}, "ground_state": {"method": "r²SCAN", "program": "dft", "energy_above_hull_meV_per_atom": 28, "magnetic_order": "antiferromagnetic"}, "notes_on_the_results": {"notes": ["In the calculated order, spins are parallel out to 3.98 Å, and opposed in all of the Mn1–Mn1 pairs at 4.07 Å and in all of the Mn2–Mn2 pairs at 4.59 Å. An element's sites are numbered as they come in the structure. The real crystal's pattern can be another.", "It is an altermagnet, of g-wave type. No translation or inversion takes one spin's atoms to the other's, but a sixfold rotoinversion does. So the two spins' bands are split, with a sign that changes across four surfaces through Γ. Of the orders that were searched, the best that isn't an altermagnet lies 12 meV per Mn higher. That compares the best order of each sort on the structure and k-points of the search's rougher runs, and so leaves out what each gains by relaxing. The two oppose about the same shares of the near pairs of spins, so a list of orders by those shares may show them as one. An order that alternates from cell to cell is no altermagnet. For each of the 3 distinct ways to double the cell, the one that is most like this order was also run, with no atom moved from this order's own relaxed structure. The lowest of those, which alternates across the (001) planes, lies 13 meV per Mn higher. The energy that is given for the best other order counts the lowest of the doubled cells too.", "The splittings leave out spin–orbit coupling, and are between each band and the same band of the other spin at its k-point. A mean splitting is over a mesh of 1,009 k-points that is skewed to keep off the planes where symmetry allows no splitting. The largest splitting found in the top 1 eV of the filled states is 0.17 eV, between −1.00 and −0.84 eV from the Fermi level, at a point near k = (0.32, 0.18, 0.17). Bands are paired in order of energy, which understates a splitting where they cross. By its symmetry, a current is unpolarised in every direction. Here k is in the reciprocal axes of the conventional cell."]}, "run_times": {"this_property": ["r²SCAN single point with band energies (8 atoms, 1,156 k-points, bands at 504 k-points, spin-polarised): 27 s on 16 vCPUs (AMD EPYC).", "r²SCAN single point (8 atoms, 784 k-points, spin-polarised): 29 s on 4 vCPUs (AMD EPYC).", "r²SCAN single point, 3 runs (16 atoms, 392 k-points, spin-polarised): 13 to 22 s each on 16 vCPUs (AMD EPYC), summing to 56 s.", "Together these used 24 vCPU-minutes."]}}